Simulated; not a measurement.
{"formula": "NaCu3ZrTe4", "space_group": "P-43m", "property": "effective masses", "method": {"name": "r²SCAN+rVV10 without spin–orbit coupling or phonons, as the bare bands' conductivity masses, averaged over each edge's carriers at 300 K", "program": "The DFT code and BoltzTraP2 26.3.1", "known_error": "In our tests against HSE06 with spin–orbit coupling, r²SCAN's mean masses were 8% off for the electrons of 12 semiconductors and 13% off for the holes of nine, which were mostly too light."}, "notes": ["The distance to the next band is the least at one k-point, among the states within 0.1 eV of the edge.", "Spin–orbit coupling on its heavy atoms can change the masses markedly.", "Spin–orbit coupling splits a degenerate valence top, and in our tests on nine cubic crystals made the holes' density-of-states mass 1.8 times lighter.", "The remaining notes are on the crystal's structure and ground state.", "r²SCAN+rVV10 puts Cu's and Ag's filled d levels too high, so such a compound's gap is typically 0.6 to 1.1 eV too narrow, and can close."], "structure": {"cell": {"a": 6.32}, "sites": [["Na", "1a", 0, 0, 0], ["Cu", "3c", 0, 0.5, 0.5], ["Zr", "1b", 0.5, 0.5, 0.5], ["Te", "4e", 0.256, 0.256, 0.256]], "relaxed_in": "r²SCAN+rVV10", "starting_structure": "a calculated one from the Open Quantum Materials Database"}, "values": {"electron_mass_mₑ": 1.1, "electron_density_of_states_mass_mₑ": 3.8, "effective_density_of_conduction_states_at_300_K_per_cm3": 1.8e+20, "conduction_bottom_at": "X", "distance_to_the_next_conduction_band_eV": 0.2, "hole_mass_mₑ": 0.72, "hole_density_of_states_mass_mₑ": 1.6, "effective_density_of_valence_states_at_300_K_per_cm3": 5.2e+19, "valence_top_at": "R", "distance_to_the_next_valence_band_eV": 0.0}, "ground_state": {"method": "r²SCAN+rVV10", "program": "dft", "energy_above_hull_meV_per_atom": 125, "magnetic_order": "none"}, "notes_on_the_results": {"notes": ["Three bands meet at the valence top, to within 5 meV."]}, "run_times": {"this_property": ["r²SCAN+rVV10 single point with band energies, 2 runs (9 atoms, 54 k-points): 6 s (bands at 19 k-points) and 8 s (bands at 29 k-points) on 4 vCPUs (AMD EPYC).", "r²SCAN+rVV10 single point with band energies, 4 runs (9 atoms, 54 k-points): from 8 s (bands at 106 k-points) to 14 s (bands at 320 k-points) on 16 vCPUs (AMD EPYC), summing to 44 s.", "BoltzTraP2, band interpolation and Boltzmann transport (9 atoms, 9 bands, 328 irreducible k-points): 8 s on 4 vCPUs (AMD EPYC).", "Together these used 13 vCPU-minutes."]}}